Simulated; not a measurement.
{"formula": "Li6WN4", "space_group": "P4_2/nmc", "property": "band gap under pressure", "method": {"name": "r²SCAN, from cells of slightly less and more volume with the shape and atoms relaxed, at 0 K", "program": "dft", "known_error": "In our tests of r²SCAN on nine mostly stiff crystals without moments, the gap's dE/d ln V was on average 1.0 eV from the measured one and its dE/dP 7 meV per GPa, though a soft crystal's error per GPa can be many times that."}, "notes": ["The slopes leave out spin–orbit coupling, which can change them.", "The remaining notes are on the crystal's structure and ground state.", "The gap in r²SCAN is typically 20 to 30% too narrow, by our tests."], "values": {"gap_slope_with_pressure_meV_per_GPa": 25.3, "gap_slope_with_log_volume_eV": -2.26, "least_direct_gap_slope_with_log_volume_eV": -2.1, "hydrostatic_bulk_modulus_GPa": 89.4}, "structure": {"origin_choice": 2, "cell": {"a": 6.645, "c": 4.889}, "sites": [["Li", "4d", 0.25, 0.25, 0.1701], ["Li", "8f", 0.537, 0.463, 0.25], ["W", "2a", 0.75, 0.25, 0.75], ["N", "8g", 0.25, 0.5087, 0.4499]], "relaxed_in": "r²SCAN", "starting_structure": "a calculated one from the Materials Project"}, "ground_state": {"method": "r²SCAN", "program": "dft", "energy_above_hull_meV_per_atom": 0, "band_gap_eV": 3.57, "band_gap_with_spin_orbit_eV": 3.56, "magnetic_order": "none"}, "notes_on_the_results": {"notes": ["With 2% less and more volume (steps of 0.02 in ln V), and the shape and atoms relaxed, the pressure changes by +1.87 and −1.71 GPa, which is a bulk modulus of 89.4 GPa. Each 1% of volume changes a by 0.30% and c by 0.39%.", "The r²SCAN gap changes by +46 meV when squeezed and by −45 meV when stretched, so dE/d ln V is −2.26 eV and dE/dP is 25.3 meV per GPa.", "The least direct gap changes by +43 meV when squeezed and by −41 meV when stretched, so its dE/d ln V is −2.10 eV and its dE/dP is 23.5 meV per GPa."]}, "run_times": {"this_property": ["r²SCAN relaxation in a fixed cell, 5 runs (22 atoms, 160 k-points): from 5 s (1 step) to 11 s (5 steps) on 16 vCPUs (AMD EPYC), summing to 42 s.", "r²SCAN single point with band energies, 3 runs (22 atoms, 48 k-points): from 9 s (bands at 34 k-points) to 10 s (bands at 38 k-points) on 4 vCPUs (AMD EPYC), summing to 29 s.", "Together these used 13 vCPU-minutes."]}}